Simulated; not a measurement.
{"formula": "SrAu4Al8Si", "space_group": "I4/mmm", "property": "electric field gradients and quadrupole couplings", "method": {"name": "r²SCAN", "program": "dft", "known_error": "These runs use's own PAW data, which differ from the ground state's."}, "notes": ["The gradients are for atoms at rest. Vzz is the tensor's principal value of largest size. A coupling is the size of eQVzz/h, for the isotope's tabulated quadrupole moment Q (Stone, IAEA, INDC(NDS)-0833, 2021). A site's number counts its element's sites in the structure's order.", "Spin–orbit coupling is left out, which can move the gradients at and beside Au. In our tests it moved some heavy elements' by next to nothing, and Bi's in Bi₂Se₃ by over half."], "caution": "Some of these results are doubtful; see the notes after them.", "values": {"sites": {"Sr": {"Vzz_1e21_V_per_m2": 5.29, "asymmetry": 0.0, "isotope": "87Sr", "quadrupole_coupling_size_MHz": 39.0, "highest_NQR_line_MHz": 6.5}, "Au1": {"Vzz_1e21_V_per_m2": -4.35, "asymmetry": 0.0, "Vzz_axis": "along c", "isotope": "197Au", "quadrupole_coupling_size_MHz": 57.5, "highest_NQR_line_MHz": 28.7}, "Au2": {"Vzz_1e21_V_per_m2": -4.17, "asymmetry": 0.0, "Vzz_axis": "along c", "isotope": "197Au", "quadrupole_coupling_size_MHz": 55.2, "highest_NQR_line_MHz": 27.6}, "Au3": {"Vzz_1e21_V_per_m2": -10.9, "asymmetry": 0.0, "Vzz_axis": "along c (towards a neighbouring Si)", "isotope": "197Au", "quadrupole_coupling_size_MHz": 145, "highest_NQR_line_MHz": 72.4}, "Au4": {"Vzz_1e21_V_per_m2": 7.29, "asymmetry": 0.69, "Vzz_axis": "along c", "isotope": "197Au", "quadrupole_coupling_size_MHz": 96.4, "highest_NQR_line_MHz": 51.9}, "Al1": {"Vzz_1e21_V_per_m2": 1.3, "asymmetry": 0.17, "isotope": "27Al", "quadrupole_coupling_size_MHz": 4.63, "highest_NQR_line_MHz": 1.38}, "Al2": {"Vzz_1e21_V_per_m2": -0.25, "asymmetry": 0.52, "isotope": "27Al", "quadrupole_coupling_size_MHz": 0.877, "highest_NQR_line_MHz": 0.251}, "Si": {"Vzz_1e21_V_per_m2": -0.66, "asymmetry": 0.0}}}, "structure": {"cell": {"a": 6.052, "c": 28.787}, "sites": [["Sr", "4d", 0, 0.5, 0.25], ["Au", "2a", 0, 0, 0], ["Au", "2b", 0, 0, 0.5], ["Au", "4e", 0, 0, 0.206], ["Au", "8g", 0, 0.5, 0.1035], ["Al", "16m", 0.2496, 0.2496, 0.1544], ["Al", "16m", 0.2493, 0.2493, 0.4482], ["Si", "4e", 0, 0, 0.2942]], "relaxed_in": "r²SCAN", "starting_structure": "a guess, made by putting other elements into another crystal's structure, and relaxing or resizing it with learned potentials"}, "ground_state": {"method": "r²SCAN", "program": "dft", "energy_above_hull_meV_per_atom": 0, "magnetic_order": "none"}, "notes_on_the_results": {"notes": ["At Au1, a coarser mesh of k-points changes the gradient by 20%.", "At Au2, a coarser mesh of k-points changes the gradient by 5%.", "At Au3, a coarser mesh of k-points changes the gradient by 9%.", "At Au4, a coarser mesh of k-points changes the gradient by 8%.", "By Löwdin's projections in the DFT code, Au1's d orbitals hold 9.49 electrons, and dxy + dx²−y² − (dxz + dyz)/2 − dz² is 0.00, with z along the axis of Vzz; Au3's d orbitals hold 9.55 electrons, and dxy + dx²−y² − (dxz + dyz)/2 − dz² is +0.01, with z along the axis of Vzz; Au4's d orbitals hold 9.49 electrons, and dxy + dx²−y² − (dxz + dyz)/2 − dz² is −0.01, with z along the axis of Vzz. These counts move charge from anions to cations, so they compare only between sites with like neighbours, and to about 0.03 electron. A positive imbalance makes Vzz more positive, but uneven p orbitals, which aren't counted, often outweigh it.", "The gradient at Au1, Au2, Au3 and Au4 is less sure than the known error says. Those of linear gold(I) were 11 to 38% too small, and those of square-planar gold(III) up to 1.9 mm/s off, most of all where the measured one is near zero.", "At Sr, Al1, Al2 and Si, a coarser mesh of k-points may change the gradient by up to a quarter, or by 0.04 × 10²¹ V/m² where it is small."]}, "run_times": {"this_property": ["r²SCAN single point with electric field gradients (28 atoms, 243 k-points): 1.8 min on 4 vCPUs (Intel Xeon).", "r²SCAN single point with electric field gradients on a coarser k-mesh as a check (28 atoms, 100 k-points): 52 s on 4 vCPUs (Intel Xeon).", "r²SCAN single point (28 atoms, 243 k-points): 19 s on 16 vCPUs (Intel Xeon).", "Together these used 16 vCPU-minutes."]}}